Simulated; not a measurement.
{"formula": "ZrTaMnFe", "space_group": "F-43m", "property": "magnetic ground state among collinear orders", "method": {"name": "r²SCAN", "program": "dft", "known_error": "On metals of V to Ni other than oxides and halides in our tests, it told rightly whether a magnet has a net moment or is an antiferromagnet in 82 of 96, made strong magnets' net moments 14% too large on average, and gave moments to 13 of 22 that have no magnetic order. Its competing phases and elements may have used any of our builds. Put on one zero, their energies agreed within 0.13 meV per atom in nine of ten, but about one magnetic run in fifty ended in another state."}, "notes": ["The moments are spins alone, and a site's is that within a sphere whose radius is about 0.4 of its atom's shortest bond.", "The values with spin–orbit coupling rest on a further run, with no atom moved and the spins started along c. All the others leave it out.", "r²SCAN puts the magnetic metals Cr, Fe and Co too low in energy beside many of their compounds, so one that has been made can seem unstable, most of all where that element is among its competing phases.", "Plain r²SCAN's moments in the antiferromagnetic metals that we tested were about right where the measured ones are large, but 1 to 2 μB too high where those are about 2 μB or less. Plain r²SCAN also gives moments, small or large, to many metals that have no magnetic order."], "caution": "Some of these results are doubtful; see the notes after them.", "values": {"magnetic_order": "antiferromagnetic", "kind_of_order_is_decided_in_this_method": true, "net_moment_μB_per_formula_unit": 0.0, "site_moments_μB": {"Mn": [0.22, -0.22], "Fe": [0.92, -0.92]}, "with_spin_orbit": {"sizes_of_spin_moments_μB": {"Mn": 0.21, "Fe": 0.9}}, "without_it_on_the_same_k_points": {"sizes_of_spin_moments_μB": {"Mn": 0.22, "Fe": 0.92}}, "list_of_orders": [{"order": "the ground state's order (spins opposed in 2/3 of the Fe–Fe pairs at 4.38 Å)", "energy_meV_per_magnetic_atom": -14.7}, {"order": "spins opposed in half of the Fe–Fe pairs at 4.38 Å (0.5 to 1.0 μB on Fe)", "energy_meV_per_magnetic_atom": -9.9}, {"order": "no moments", "energy_meV_per_magnetic_atom": 0}]}, "structure": {"cell": {"a": 6.204}, "sites": [["Zr", "4a", 0, 0, 0], ["Ta", "4b", 0.5, 0.5, 0.5], ["Mn", "4c", 0.25, 0.25, 0.25], ["Fe", "4d", 0.75, 0.75, 0.75]], "relaxed_in": "r²SCAN", "starting_structure": "a calculated one from the Alexandria database"}, "ground_state": {"method": "r²SCAN", "program": "dft", "energy_above_hull_meV_per_atom": 147}, "notes_on_the_results": {"notes": ["By their coarse meshes of k-points, the list's energies can be several meV off.", "Spins are opposed in 2/3 of the Fe–Fe pairs at 4.39 Å and in none at 6.20 Å. The spins form alternating (100) layers, 3.1 Å apart.", "This is the lowest state found from 15 collinear starts. The list's distances and energies, per Fe, are from rougher runs with fewer k-points, on the structure relaxed from parallel spins. With the two compared states relaxed and with the full k-points, this state lies 9.9 meV per Fe below the state without moments."]}}